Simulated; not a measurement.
{"formula": "Cs2CdTiS4", "space_group": "Fddd", "property": "Bader charges", "method": {"name": "r²SCAN+rVV10, with Bader's analysis of the density", "program": "our DFT code", "known_error": "In our tests on over 100 crystals, our DFT code's and VASP's mean charges of an element differed by 0.01 e in the median, and by about 0.3 e at most, in perchlorates, where our DFT code's match a calculation with all the electrons."}, "notes": ["A Bader charge is not an oxidation state: in a salt it's usually smaller, and in an alloy it also counts how the atoms share the space.", "Our own script averages the atoms' charges, and gives any maximum of the density on a bond between two like atoms of a non-metal or metalloid to those atoms.", "The remaining notes are on the crystal's structure and ground state.", "The gap in r²SCAN+rVV10 is typically 20 to 30% too narrow, by our tests."], "values": {"mean_charges_e": {"Cs": 0.84, "Cd": 0.78, "Ti": 1.77, "S": -1.05}, "mean_basin_volumes_Å3": {"Cs": 39.7, "Cd": 19.9, "Ti": 10.0, "S": 35.9}}, "structure": {"origin_choice": 2, "cell": {"a": 5.975, "b": 13.914, "c": 24.351}, "sites": [["Cs", "16g", 0.125, 0.125, 0.3012], ["Cd", "8a", 0.125, 0.125, 0.125], ["Ti", "8b", 0.125, 0.125, 0.625], ["S", "32h", 0.094, 0.2786, 0.8218]], "relaxed_in": "r²SCAN+rVV10", "starting_structure": "a calculated one from the Alexandria database"}, "ground_state": {"method": "r²SCAN+rVV10", "program": "our DFT code", "energy_above_hull_meV_per_atom": 32, "magnetic_order": "none"}, "run_times": {"this_property": ["Our DFT code, r²SCAN+rVV10 single point with Bader charges (16 atoms, 80 k-points): 27 s on 16 vCPUs (Intel Xeon)."]}}